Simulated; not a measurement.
{"formula": "Ba2Yb(BO3)2Cl", "space_group": "P2_1/m", "property": "electric field gradients and quadrupole couplings", "method": {"name": "r²SCAN", "program": "dft", "known_error": "In our tests on 74 crystals, none a known magnet or with a U, 83 quadrupole couplings lay typically 10% from the measured ones, but small ones can be far off, and in four salts with nearly degenerate d orbitals Fe's Mössbauer splittings were mostly 1.6 to 3 times too large."}, "notes": ["The gradients are for atoms at rest. Vzz is the tensor's principal value of largest size. A coupling is the size of eQVzz/h, for the isotope's tabulated quadrupole moment Q (Stone, IAEA, INDC(NDS)-0833, 2021). A site's number counts its element's sites in the structure's order.", "Spin–orbit coupling is left out, which can move the gradients at and beside Yb. In our tests it moved some heavy elements' by next to nothing, and Bi's in Bi₂Se₃ by over half.", "The gradients are those of the magnetic state, whose order, uneven filling of the orbitals or slight distortion can give a site a gradient or an asymmetry that the structure's symmetry forbids. Where it makes a site's atoms differ, the largest is given. An NQR line leaves out the hyperfine field of that order, which would split it.", "The remaining notes are on the crystal's structure and ground state.", "r²SCAN binds trivalent Yb too weakly, by about 0.6 eV for each Yb atom beyond its usual error, and divalent YbCl₂ by 0.4, in our tests against measurement. It also puts Yb's filled 4f levels too high, which narrows the gap of a compound of divalent Yb or closes it.", "Beside the open 4f shell of trivalent Ce, Eu or Yb, the gap in r²SCAN usually opens at the 4f levels, and was 4 to 8 times too narrow in our tests on five oxides.", "With spin–orbit coupling a gap in r²SCAN is usually too narrow, so it needn't be nearer the real one than the gap without.", "r²SCAN can choose the wrong magnetic order, or give one to a crystal that really has none."], "caution": "Some of these results are doubtful; see the notes after them.", "values": {"sites": {"Ba1": {"Vzz_1e21_V_per_m2": -14.0, "asymmetry": 0.93, "isotope": "137Ba", "quadrupole_coupling_size_MHz": 79.7, "highest_NQR_line_MHz": 45.2}, "Ba2": {"Vzz_1e21_V_per_m2": -14.7, "asymmetry": 0.64, "isotope": "137Ba", "quadrupole_coupling_size_MHz": 84.0, "highest_NQR_line_MHz": 44.7}, "Yb": {"Vzz_1e21_V_per_m2": null}, "B1": {"Vzz_1e21_V_per_m2": 2.67, "asymmetry": 0.13, "isotope": "11B", "quadrupole_coupling_size_MHz": 2.62, "highest_NQR_line_MHz": 1.32}, "B2": {"Vzz_1e21_V_per_m2": 2.6, "asymmetry": 0.17, "isotope": "11B", "quadrupole_coupling_size_MHz": 2.55, "highest_NQR_line_MHz": 1.28}, "O1": {"Vzz_1e21_V_per_m2": -5.34, "asymmetry": 0.66, "isotope": "17O", "quadrupole_coupling_size_MHz": 3.31, "highest_NQR_line_MHz": 0.925}, "O2": {"Vzz_1e21_V_per_m2": -5.5, "asymmetry": 0.74, "isotope": "17O", "quadrupole_coupling_size_MHz": 3.41, "highest_NQR_line_MHz": 0.941}, "O3": {"Vzz_1e21_V_per_m2": -5.18, "asymmetry": 0.9, "isotope": "17O", "quadrupole_coupling_size_MHz": 3.21, "highest_NQR_line_MHz": 0.863}, "O4": {"Vzz_1e21_V_per_m2": -4.78, "asymmetry": 0.92, "isotope": "17O", "quadrupole_coupling_size_MHz": 2.96, "highest_NQR_line_MHz": 0.793}, "Cl": {"Vzz_1e21_V_per_m2": -1.31, "asymmetry": 0.78, "Vzz_axis": "towards a neighbouring O", "isotope": "35Cl", "quadrupole_coupling_size_MHz": 2.59, "highest_NQR_line_MHz": 1.42}}}, "structure": {"cell": {"a": 6.399, "b": 5.275, "c": 11.246, "beta": 96.25}, "sites": [["Ba", "2e", 0.0915, 0.25, 0.2042], ["Ba", "2e", 0.3441, 0.25, 0.5767], ["Yb", "2e", 0.3477, 0.25, 0.9145], ["B", "2e", 0.6231, 0.25, 0.2715], ["B", "2e", 0.7885, 0.25, 0.9287], ["O", "2e", 0.4769, 0.25, 0.3522], ["O", "2e", 0.9938, 0.25, 0.91], ["O", "4f", 0.2917, 0.5263, 0.7657], ["O", "4f", 0.3276, 0.5297, 0.0653], ["Cl", "2e", 0.8517, 0.25, 0.5873]], "relaxed_in": "r²SCAN", "starting_structure": "a measured one from the Crystallography Open Database"}, "ground_state": {"method": "r²SCAN", "program": "dft", "energy_above_hull_meV_per_atom": 0, "magnetic_order": "ferromagnetic", "kind_of_order_is_decided_in_this_method": false}, "notes_on_the_results": {"notes": ["In 10²¹ V/m², Vzz comes out as +5.5 (asymmetry 0.18) at Yb. That isn't given as a value, since the f shell may be partly filled, and this calculation can't be relied on for which of its orbitals are filled.", "By Löwdin's projections, Cl's p orbital along the axis of Vzz holds 1.84 electrons, and the two across it 1.82 each on average. These counts move charge from anions to cations, so they compare only between sites with like neighbours, and to about 0.03 electron. In our tests an imbalance of under 0.2 electron followed the gradient poorly.", "Where the asymmetry is near 1, Vzz's sign and axis say little.", "The remaining notes are on the crystal's structure and ground state.", "The magnetic order is undecided, since the lowest states are too close to rank with confidence.", "The gap depends on the order: in r²SCAN and on the same k-points, another state, with opposed spins and no net moment, has a gap that is 0.15 eV wider."]}, "run_times": {"this_property": ["r²SCAN single point with electric field gradients (24 atoms, 120 k-points, spin-polarised): 1.7 min on 16 vCPUs (AMD EPYC).", "r²SCAN single point (24 atoms, 120 k-points, spin-polarised): 2.7 min on 16 vCPUs (AMD EPYC).", "Together these used 70 vCPU-minutes."]}}